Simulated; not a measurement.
{"material": "amorphous Ta₀.₉Be₀.₁O₁.₄₃N₀.₆₁ on 4H-SiC", "family": "amorphous insulators on GaN and silicon carbide", "design": {"channel": "4H-SiC", "host": "Ta", "guest": "Be", "share": 0.1, "nitrogen": 0.3}, "what": "one periodic stack of amorphous Ta₀.₉Be₀.₁O₁.₄₃N₀.₆₁ and 4H-SiC(0001), with two interfaces", "formula": "Be3Ta29C120H24N23O53Si120", "method": "Quenched from the melt with the learned potential PET-MAD, and partly relaxed in r²SCAN with the channel's inner planes held. The barriers use this stack's line-up, HSE06 edges for the channel, and dielectric-dependent PBE0 edges for the vibrating glass. The channel is two mirrored halves, whose backs are capped with hydrogen and face each other across a gap.", "check_against_measurements": {"summary": "Barriers for holes were compared with 18 photoemission values from three groups, mostly of simple oxides on GaN. A change of insulator within one group's values was 0.63 eV off, against 1.03 eV for predicting no change, but among the metal oxides alone it was hardly better than predicting no change. Barriers for electrons failed the same check (1.6 eV off, no better than no change), and oxynitrides, the interface's own dipole and the other properties are unchecked.", "properties": {"barrier for holes": {"bar": "missed, with an error in a change of 0.63 eV, where 0.5 was allowed and predicting no change gives 1.03", "least_change_taken_as_resolved": "0.65 eV"}}, "failed": {"barrier for electrons": "an error in a change of 1.63 eV, against a bar of 0.50 and 1.60 for predicting no change"}}, "known_limit": "Against 12 measured cases on GaN and SiC, ten of this method's conduction edges were within about 0.8 eV, as often high as low. MgO's was about 3 eV too low, and that of an oxide of Al and Ti 1.5 eV too high. So a change in the barrier for electrons between insulators was no better than predicting none.", "caveats": ["By our own rule, a cell is partly crystallised if its cations' strongest Bragg peak is over half a perfect crystal's. Glassy ones have 0.15 to 0.4 of it, and some lie between.", "The hybrid's gaps of these glasses can miss those of real films by about 2 eV either way. Silica's is 9.9 eV against a measured 8.9 (Afanas'ev and Stesmans, 2000), and MgO's barriers on GaN are 2.3 eV for holes and 0.1 for electrons, against a measured 1.2 and 2.8 (Supardan and colleagues, 2019)."], "quench_ps": 13.8, "partly_crystallised": false, "strongest_bragg_peak_of_the_cations": 0.203, "barriers_ev": {"electrons": -0.473, "holes": 1.213}, "r2scan_gap_at_one_k_point_ev": 2.053, "largest_force_left_ev_angstrom": 0.503, "structure_from_learned_potential": {"lattice_angstrom": [[9.228, 5.328, 0.0], [-9.228, 5.328, 0.0], [0.0, 0.0, 44.775]], "sites_fractional": [["Si", 0.0029, 0.5002, 0.6118], ["Si", 0.1636, 0.8297, 0.6136], ["Si", 0.9976, 0.0008, 0.6138], ["Si", 0.1671, 0.3335, 0.6119], ["Si", 0.3319, 0.6675, 0.6107], ["Si", 0.3314, 0.1691, 0.611], ["Si", 0.5003, 0.5001, 0.6115], ["Si", 0.6628, 0.8336, 0.6146], ["Si", 0.4983, 0.0003, 0.612], ["Si", 0.6651, 0.3344, 0.6107], ["Si", 0.8355, 0.67, 0.6141], ["Si", 0.8284, 0.1666, 0.6135], ["C", 0.1663, 0.6671, 0.597], ["C", 0.3314, 0.9995, 0.5994], ["C", 0.1642, 0.1665, 0.5977], ["C", 0.3328, 0.5003, 0.598], ["C", 0.4996, 0.8347, 0.5982], ["C", 0.4993, 0.3342, 0.5968], ["C", 0.6673, 0.6693, 0.5996], ["C", 0.8289, 0.999, 0.5994], ["C", 0.6641, 0.1659, 0.598], ["C", 0.8346, 0.5017, 0.5988], ["C", 0.0006, 0.8358, 0.5988], ["C", 0.9982, 0.3312, 0.5983], ["Si", 0.1662, 0.6668, 0.5556], ["Si", 0.3326, 0.9995, 0.5563], ["Si", 0.1657, 0.1663, 0.5558], ["Si", 0.3328, 0.4997, 0.5558], ["Si", 0.5005, 0.8339, 0.556], ["Si", 0.4999, 0.3336, 0.5553], ["Si", 0.6674, 0.668, 0.5567], ["Si", 0.8322, 0.9994, 0.5567], ["Si", 0.6664, 0.1661, 0.5558], ["Si", 0.834, 0.5009, 0.5563], ["Si", 0.0001, 0.8339, 0.5566], ["Si", 0.9995, 0.3325, 0.5561], ["C", 0.1667, 0.5, 0.5419], ["C", 0.3333, 0.8333, 0.5419], ["C", 0.1667, 1.0, 0.5419], ["C", 0.3333, 0.3333, 0.5419], ["C", 0.5, 0.6667, 0.5419], ["C", 0.5, 0.1667, 0.5419], ["C", 0.6667, 0.5, 0.5419], ["C", 0.8333, 0.8333, 0.5419], ["C", 0.6667, 1.0, 0.5419], ["C", 0.8333, 0.3333, 0.5419], ["C", 0.0, 0.6667, 0.5419], ["C", 0.0, 0.1667, 0.5419], ["Si", 0.1667, 0.5, 0.4996], ["Si", 0.3333, 0.8333, 0.4996], ["Si", 0.1667, 1.0, 0.4996], ["Si", 0.3333, 0.3333, 0.4996], ["Si", 0.5, 0.6667, 0.4996], ["Si", 0.5, 0.1667, 0.4996], ["Si", 0.6667, 0.5, 0.4996], ["Si", 0.8333, 0.8333, 0.4996], ["Si", 0.6667, 1.0, 0.4996], ["Si", 0.8333, 0.3333, 0.4996], ["Si", 0.0, 0.6667, 0.4996], ["Si", 0.0, 0.1667, 0.4996], ["C", 0.1667, 0.6667, 0.4855], ["C", 0.3333, 0.0, 0.4855], ["C", 0.1667, 0.1667, 0.4855], ["C", 0.3333, 0.5, 0.4855], ["C", 0.5, 0.8333, 0.4855], ["C", 0.5, 0.3333, 0.4855], ["C", 0.6667, 0.6667, 0.4855], ["C", 0.8333, 0.0, 0.4855], ["C", 0.6667, 0.1667, 0.4855], ["C", 0.8333, 0.5, 0.4855], ["C", 0.0, 0.8333, 0.4855], ["C", 0.0, 0.3333, 0.4855], ["Si", 0.1667, 0.6667, 0.4433], ["Si", 0.3333, 0.0, 0.4433], ["Si", 0.1667, 0.1667, 0.4433], ["Si", 0.3333, 0.5, 0.4433], ["Si", 0.5, 0.8333, 0.4433], ["Si", 0.5, 0.3333, 0.4433], ["Si", 0.6667, 0.6667, 0.4433], ["Si", 0.8333, 0.0, 0.4433], ["Si", 0.6667, 0.1667, 0.4433], ["Si", 0.8333, 0.5, 0.4433], ["Si", 0.0, 0.8333, 0.4433], ["Si", 0.0, 0.3333, 0.4433], ["C", 1.0, 0.5, 0.4294], ["C", 0.1667, 0.8333, 0.4294], ["C", 0.0, 0.0, 0.4294], ["C", 0.1667, 0.3333, 0.4294], ["C", 0.3333, 0.6667, 0.4294], ["C", 0.3333, 0.1667, 0.4294], ["C", 0.5, 0.5, 0.4294], ["C", 0.6667, 0.8333, 0.4294], ["C", 0.5, 1.0, 0.4294], ["C", 0.6667, 0.3333, 0.4294], ["C", 0.8333, 0.6667, 0.4294], ["C", 0.8333, 0.1667, 0.4294], ["Si", 1.0, 0.5, 0.3871], ["Si", 0.1667, 0.8333, 0.3871], ["Si", 0.0, 0.0, 0.3871], ["Si", 0.1667, 0.3333, 0.3871], ["Si", 0.3333, 0.6667, 0.3871], ["Si", 0.3333, 0.1667, 0.3871], ["Si", 0.5, 0.5, 0.3871], ["Si", 0.6667, 0.8333, 0.3871], ["Si", 0.5, 1.0, 0.3871], ["Si", 0.6667, 0.3333, 0.3871], ["Si", 0.8333, 0.6667, 0.3871], ["Si", 0.8333, 0.1667, 0.3871], ["C", 0.1667, 0.6667, 0.373], ["C", 0.3333, 0.0, 0.373], ["C", 0.1667, 0.1667, 0.373], ["C", 0.3333, 0.5, 0.373], ["C", 0.5, 0.8333, 0.373], ["C", 0.5, 0.3333, 0.373], ["C", 0.6667, 0.6667, 0.373], ["C", 0.8333, 0.0, 0.373], ["C", 0.6667, 0.1667, 0.373], ["C", 0.8333, 0.5, 0.373], ["C", 0.0, 0.8333, 0.373], ["C", 0.0, 0.3333, 0.373], ["H", 0.1667, 0.6667, 0.3491], ["H", 0.3333, 0.0, 0.3491], ["H", 0.1667, 0.1667, 0.3491], ["H", 0.3333, 0.5, 0.3491], ["H", 0.5, 0.8333, 0.3491], ["H", 0.5, 0.3333, 0.3491], ["H", 0.6667, 0.6667, 0.3491], ["H", 0.8333, 0.0, 0.3491], ["H", 0.6667, 0.1667, 0.3491], ["H", 0.8333, 0.5, 0.3491], ["H", 0.0, 0.8333, 0.3491], ["H", 0.0, 0.3333, 0.3491], ["Si", 0.0006, 0.5036, 0.0012], ["Si", 0.1668, 0.834, 0.0002], ["Si", 0.9985, 0.0032, 0.9996], ["Si", 0.1655, 0.337, 0.0002], ["Si", 0.3315, 0.6693, 0.9994], ["Si", 0.3332, 0.1693, 0.9982], ["Si", 0.5006, 0.5065, 0.0005], ["Si", 0.6628, 0.8342, 0.9986], ["Si", 0.5016, 0.0087, 0.999], ["Si", 0.6699, 0.3394, 0.0013], ["Si", 0.8333, 0.6715, 0.9988], ["Si", 0.8338, 0.1698, 0.999], ["C", 0.167, 0.6686, 0.0146], ["C", 0.3336, 0.0036, 0.0135], ["C", 0.166, 0.1692, 0.0133], ["C", 0.3322, 0.5035, 0.0144], ["C", 0.4992, 0.8381, 0.0129], ["C", 0.5002, 0.3371, 0.0136], ["C", 0.6672, 0.6713, 0.0138], ["C", 0.8309, 0.0007, 0.0129], ["C", 0.6686, 0.1705, 0.0143], ["C", 0.8354, 0.5064, 0.0142], ["C", 0.0008, 0.8382, 0.0138], ["C", 0.9992, 0.3354, 0.0143], ["Si", 0.167, 0.6669, 0.0564], ["Si", 0.3335, 0.0009, 0.0558], ["Si", 0.1667, 0.1668, 0.0558], ["Si", 0.333, 0.5006, 0.0563], ["Si", 0.4999, 0.8343, 0.0556], ["Si", 0.4997, 0.3337, 0.0559], ["Si", 0.6669, 0.6677, 0.056], ["Si", 0.8326, 0.9997, 0.0557], ["Si", 0.667, 0.1669, 0.0562], ["Si", 0.8338, 0.5015, 0.0563], ["Si", 0.0001, 0.8344, 0.0559], ["Si", 0.9998, 0.3334, 0.0563], ["C", 0.1667, 0.5, 0.0702], ["C", 0.3333, 0.8333, 0.0702], ["C", 0.1667, 1.0, 0.0702], ["C", 0.3333, 0.3333, 0.0702], ["C", 0.5, 0.6667, 0.0702], ["C", 0.5, 0.1667, 0.0702], ["C", 0.6667, 0.5, 0.0702], ["C", 0.8333, 0.8333, 0.0702], ["C", 0.6667, 1.0, 0.0702], ["C", 0.8333, 0.3333, 0.0702], ["C", 0.0, 0.6667, 0.0702], ["C", 0.0, 0.1667, 0.0702], ["Si", 0.1667, 0.5, 0.1125], ["Si", 0.3333, 0.8333, 0.1125], ["Si", 0.1667, 1.0, 0.1125], ["Si", 0.3333, 0.3333, 0.1125], ["Si", 0.5, 0.6667, 0.1125], ["Si", 0.5, 0.1667, 0.1125], ["Si", 0.6667, 0.5, 0.1125], ["Si", 0.8333, 0.8333, 0.1125], ["Si", 0.6667, 1.0, 0.1125], ["Si", 0.8333, 0.3333, 0.1125], ["Si", 0.0, 0.6667, 0.1125], ["Si", 0.0, 0.1667, 0.1125], ["C", 0.1667, 0.6667, 0.1266], ["C", 0.3333, 0.0, 0.1266], ["C", 0.1667, 0.1667, 0.1266], ["C", 0.3333, 0.5, 0.1266], ["C", 0.5, 0.8333, 0.1266], ["C", 0.5, 0.3333, 0.1266], ["C", 0.6667, 0.6667, 0.1266], ["C", 0.8333, 0.0, 0.1266], ["C", 0.6667, 0.1667, 0.1266], ["C", 0.8333, 0.5, 0.1266], ["C", 0.0, 0.8333, 0.1266], ["C", 0.0, 0.3333, 0.1266], ["Si", 0.1667, 0.6667, 0.1687], ["Si", 0.3333, 0.0, 0.1687], ["Si", 0.1667, 0.1667, 0.1687], ["Si", 0.3333, 0.5, 0.1687], ["Si", 0.5, 0.8333, 0.1687], ["Si", 0.5, 0.3333, 0.1687], ["Si", 0.6667, 0.6667, 0.1687], ["Si", 0.8333, 0.0, 0.1687], ["Si", 0.6667, 0.1667, 0.1687], ["Si", 0.8333, 0.5, 0.1687], ["Si", 0.0, 0.8333, 0.1687], ["Si", 0.0, 0.3333, 0.1687], ["C", 1.0, 0.5, 0.1826], ["C", 0.1667, 0.8333, 0.1826], ["C", 0.0, 0.0, 0.1826], ["C", 0.1667, 0.3333, 0.1826], ["C", 0.3333, 0.6667, 0.1826], ["C", 0.3333, 0.1667, 0.1826], ["C", 0.5, 0.5, 0.1826], ["C", 0.6667, 0.8333, 0.1826], ["C", 0.5, 1.0, 0.1826], ["C", 0.6667, 0.3333, 0.1826], ["C", 0.8333, 0.6667, 0.1826], ["C", 0.8333, 0.1667, 0.1826], ["Si", 1.0, 0.5, 0.2249], ["Si", 0.1667, 0.8333, 0.2249], ["Si", 0.0, 0.0, 0.2249], ["Si", 0.1667, 0.3333, 0.2249], ["Si", 0.3333, 0.6667, 0.2249], ["Si", 0.3333, 0.1667, 0.2249], ["Si", 0.5, 0.5, 0.2249], ["Si", 0.6667, 0.8333, 0.2249], ["Si", 0.5, 1.0, 0.2249], ["Si", 0.6667, 0.3333, 0.2249], ["Si", 0.8333, 0.6667, 0.2249], ["Si", 0.8333, 0.1667, 0.2249], ["C", 0.1667, 0.6667, 0.239], ["C", 0.3333, 0.0, 0.239], ["C", 0.1667, 0.1667, 0.239], ["C", 0.3333, 0.5, 0.239], ["C", 0.5, 0.8333, 0.239], ["C", 0.5, 0.3333, 0.239], ["C", 0.6667, 0.6667, 0.239], ["C", 0.8333, 0.0, 0.239], ["C", 0.6667, 0.1667, 0.239], ["C", 0.8333, 0.5, 0.239], ["C", 0.0, 0.8333, 0.239], ["C", 0.0, 0.3333, 0.239], ["H", 0.1667, 0.6667, 0.2629], ["H", 0.3333, 0.0, 0.2629], ["H", 0.1667, 0.1667, 0.2629], ["H", 0.3333, 0.5, 0.2629], ["H", 0.5, 0.8333, 0.2629], ["H", 0.5, 0.3333, 0.2629], ["H", 0.6667, 0.6667, 0.2629], ["H", 0.8333, 0.0, 0.2629], ["H", 0.6667, 0.1667, 0.2629], ["H", 0.8333, 0.5, 0.2629], ["H", 0.0, 0.8333, 0.2629], ["H", 0.0, 0.3333, 0.2629], ["O", 0.0099, 0.5004, 0.9641], ["O", 0.1185, 0.6599, 0.7523], ["O", 0.6418, 0.8219, 0.9613], ["N", 0.16, 0.5338, 0.9086], ["O", 0.1597, 0.872, 0.8523], ["O", 0.9369, 0.5703, 0.8579], ["O", 0.5099, 0.0403, 0.9624], ["Ta", 0.254, 0.4717, 0.8748], ["Be", 0.3945, 0.0848, 0.9408], ["O", 0.4941, 0.4879, 0.6475], ["Ta", 0.0731, 0.3402, 0.7355], ["O", 0.8286, 0.7555, 0.8514], ["Ta", 0.6324, 0.4179, 0.781], ["O", 0.6766, 0.068, 0.9013], ["O", 0.257, 0.4874, 0.7548], ["N", 0.4038, 0.1161, 0.8599], ["O", 0.2607, 0.2455, 0.7066], ["O", 0.0771, 0.214, 0.7704], ["O", 0.7868, 0.5422, 0.748], ["O", 0.8483, 0.6791, 0.6499], ["O", 0.6355, 0.818, 0.8214], ["Ta", 0.6609, 0.0306, 0.825], ["O", 0.5032, 0.0451, 0.7996], ["Ta", 0.3311, 0.9995, 0.8235], ["N", 0.336, 0.177, 0.9598], ["O", 0.2992, 0.948, 0.9162], ["N", 0.5957, 0.2462, 0.7546], ["O", 0.9672, 0.887, 0.9016], ["Ta", 0.0717, 0.0415, 0.7746], ["O", 0.0115, 0.6741, 0.6971], ["Ta", 0.6856, 0.2237, 0.6798], ["N", 0.6064, 0.5967, 0.7801], ["O", 0.7929, 0.4485, 0.8042], ["N", 0.8427, 0.1726, 0.9606], ["N", 0.7581, 0.2271, 0.8413], ["O", 0.0308, 0.5053, 0.6479], ["N", 0.3344, 0.6779, 0.961], ["Ta", 0.0324, 0.3841, 0.9352], ["O", 0.3314, 0.6755, 0.6473], ["Ta", 0.9916, 0.7674, 0.8728], ["Ta", 0.4701, 0.0121, 0.8912], ["N", 0.9926, 0.0179, 0.6516], ["N", 0.8256, 0.1767, 0.6528], ["O", 0.6327, 0.7415, 0.8972], ["N", 0.5258, 0.1879, 0.9146], ["N", 0.4242, 0.8041, 0.9098], ["O", 0.1935, 0.0431, 0.8052], ["O", 0.4963, 0.9421, 0.8504], ["Ta", 0.385, 0.1823, 0.7325], ["O", 0.1663, 0.3285, 0.6493], ["O", 0.5037, 0.9997, 0.6501], ["Ta", 0.9289, 0.5284, 0.7284], ["O", 0.8795, 0.8877, 0.7766], ["O", 0.4354, 0.3632, 0.753], ["O", 0.8118, 0.0242, 0.8525], ["Ta", 0.5287, 0.8834, 0.6794], ["O", 0.4058, 0.6212, 0.854], ["Be", 0.9877, 0.742, 0.6669], ["Ta", 0.3408, 0.3519, 0.9432], ["O", 0.4599, 0.5168, 0.7044], ["O", 0.6872, 0.342, 0.9651], ["O", 0.9409, 0.3714, 0.7543], ["O", 0.1101, 0.4803, 0.7052], ["Ta", 0.9983, 0.8251, 0.9412], ["N", 0.3704, 0.4648, 0.9074], ["O", 0.0945, 0.5052, 0.8069], ["Ta", 0.4054, 0.3351, 0.6768], ["N", 0.8153, 0.3683, 0.7027], ["N", 0.161, 0.8233, 0.9625], ["N", 0.4885, 0.5184, 0.9622], ["N", 0.8397, 0.6868, 0.9611], ["O", 0.0422, 0.7065, 0.911], ["Ta", 0.9957, 0.1741, 0.6693], ["O", 0.5897, 0.5053, 0.8585], ["O", 0.9744, 0.1678, 0.712], ["N", 0.4781, 0.2958, 0.8097], ["Ta", 0.9264, 0.4281, 0.8328], ["N", 0.1516, 0.802, 0.6517], ["Ta", 0.4433, 0.3106, 0.8492], ["O", 0.9899, 0.0024, 0.9613], ["Ta", 0.8675, 0.1867, 0.8771], ["O", 0.6391, 0.836, 0.6518], ["O", 0.4375, 0.727, 0.7745], ["Ta", 0.6683, 0.797, 0.7775], ["O", 0.3333, 0.1883, 0.647], ["Ta", 0.2331, 0.6549, 0.782], ["Ta", 0.4973, 0.6937, 0.9335], ["O", 0.8525, 0.3368, 0.9113], ["O", 0.271, 0.3174, 0.8537], ["Ta", 0.4588, 0.5592, 0.744], ["O", 0.38, 0.9955, 0.7432], ["N", 0.0339, 0.3585, 0.8604], ["O", 0.6597, 0.3244, 0.6468], ["O", 0.353, 0.7657, 0.6988], ["Be", 0.9367, 0.1042, 0.9448], ["Ta", 0.6292, 0.6994, 0.8575], ["Ta", 0.5728, 0.0634, 0.7528], ["O", 0.1688, 0.0354, 0.7423], ["Ta", 0.688, 0.2105, 0.9368], ["O", 0.9846, 0.1857, 0.9129], ["Ta", 0.1721, 0.6557, 0.6735], ["Ta", 0.2378, 0.7351, 0.9298], ["N", 0.1651, 0.3395, 0.961], ["O", 0.7016, 0.017, 0.7805], ["N", 0.5004, 0.2427, 0.6968], ["O", 0.6157, 0.7657, 0.736], ["O", 0.2569, 0.8048, 0.8062], ["N", 0.6214, 0.0379, 0.7086]]}, "structure_after_r2scan": {"lattice_angstrom": [[9.228, 5.328, 0.0], [-9.228, 5.328, 0.0], [0.0, 0.0, 44.775]], "sites_fractional": [["Si", 0.0029, 0.4975, 0.6113], ["Si", 0.1617, 0.8266, 0.6141], ["Si", 0.9977, 0.9993, 0.6134], ["Si", 0.1651, 0.3315, 0.6105], ["Si", 0.3317, 0.6666, 0.6103], ["Si", 0.3299, 0.1669, 0.6114], ["Si", 0.4971, 0.496, 0.6124], ["Si", 0.6624, 0.8307, 0.6137], ["Si", 0.4977, 0.9987, 0.6112], ["Si", 0.6637, 0.3309, 0.6112], ["Si", 0.8342, 0.6669, 0.6144], ["Si", 0.8304, 0.1656, 0.6128], ["C", 0.1657, 0.6656, 0.597], ["C", 0.3298, 0.9974, 0.5997], ["C", 0.1639, 0.1645, 0.5973], ["C", 0.3327, 0.4996, 0.598], ["C", 0.4993, 0.8333, 0.5978], ["C", 0.4985, 0.332, 0.5975], ["C", 0.6652, 0.6651, 0.6001], ["C", 0.8291, 0.9971, 0.5993], ["C", 0.6644, 0.1644, 0.5979], ["C", 0.8335, 0.499, 0.5993], ["C", 0.9993, 0.8331, 0.5991], ["C", 0.9974, 0.3297, 0.5975], ["Si", 0.1662, 0.6667, 0.5555], ["Si", 0.332, 0.999, 0.5564], ["Si", 0.1658, 0.1658, 0.5557], ["Si", 0.3332, 0.4998, 0.5557], ["Si", 0.5003, 0.8336, 0.5557], ["Si", 0.4997, 0.3333, 0.5557], ["Si", 0.6668, 0.6667, 0.5568], ["Si", 0.8323, 0.9992, 0.5565], ["Si", 0.6665, 0.166, 0.5557], ["Si", 0.8336, 0.5002, 0.5564], ["Si", 0.0001, 0.8334, 0.5567], ["Si", 0.9991, 0.3323, 0.5557], ["C", 0.1667, 0.5, 0.5419], ["C", 0.3333, 0.8333, 0.5419], ["C", 0.1667, 1.0, 0.5419], ["C", 0.3333, 0.3333, 0.5419], ["C", 0.5, 0.6667, 0.5419], ["C", 0.5, 0.1667, 0.5419], ["C", 0.6667, 0.5, 0.5419], ["C", 0.8333, 0.8333, 0.5419], ["C", 0.6667, 1.0, 0.5419], ["C", 0.8333, 0.3333, 0.5419], ["C", 0.0, 0.6667, 0.5419], ["C", 0.0, 0.1667, 0.5419], ["Si", 0.1667, 0.5, 0.4996], ["Si", 0.3333, 0.8333, 0.4996], ["Si", 0.1667, 1.0, 0.4996], ["Si", 0.3333, 0.3333, 0.4996], ["Si", 0.5, 0.6667, 0.4996], ["Si", 0.5, 0.1667, 0.4996], ["Si", 0.6667, 0.5, 0.4996], ["Si", 0.8333, 0.8333, 0.4996], ["Si", 0.6667, 1.0, 0.4996], ["Si", 0.8333, 0.3333, 0.4996], ["Si", 0.0, 0.6667, 0.4996], ["Si", 0.0, 0.1667, 0.4996], ["C", 0.1667, 0.6667, 0.4855], ["C", 0.3333, 0.0, 0.4855], ["C", 0.1667, 0.1667, 0.4855], ["C", 0.3333, 0.5, 0.4855], ["C", 0.5, 0.8333, 0.4855], ["C", 0.5, 0.3333, 0.4855], ["C", 0.6667, 0.6667, 0.4855], ["C", 0.8333, 0.0, 0.4855], ["C", 0.6667, 0.1667, 0.4855], ["C", 0.8333, 0.5, 0.4855], ["C", 0.0, 0.8333, 0.4855], ["C", 0.0, 0.3333, 0.4855], ["Si", 0.1667, 0.6667, 0.4433], ["Si", 0.3333, 0.0, 0.4433], ["Si", 0.1667, 0.1667, 0.4433], ["Si", 0.3333, 0.5, 0.4433], ["Si", 0.5, 0.8333, 0.4433], ["Si", 0.5, 0.3333, 0.4433], ["Si", 0.6667, 0.6667, 0.4433], ["Si", 0.8333, 0.0, 0.4433], ["Si", 0.6667, 0.1667, 0.4433], ["Si", 0.8333, 0.5, 0.4433], ["Si", 0.0, 0.8333, 0.4433], ["Si", 0.0, 0.3333, 0.4433], ["C", 1.0, 0.5, 0.4294], ["C", 0.1667, 0.8333, 0.4294], ["C", 0.0, 0.0, 0.4294], ["C", 0.1667, 0.3333, 0.4294], ["C", 0.3333, 0.6667, 0.4294], ["C", 0.3333, 0.1667, 0.4294], ["C", 0.5, 0.5, 0.4294], ["C", 0.6667, 0.8333, 0.4294], ["C", 0.5, 1.0, 0.4294], ["C", 0.6667, 0.3333, 0.4294], ["C", 0.8333, 0.6667, 0.4294], ["C", 0.8333, 0.1667, 0.4294], ["Si", 1.0, 0.5, 0.3871], ["Si", 0.1667, 0.8333, 0.3871], ["Si", 0.0, 0.0, 0.3871], ["Si", 0.1667, 0.3333, 0.3871], ["Si", 0.3333, 0.6667, 0.3871], ["Si", 0.3333, 0.1667, 0.3871], ["Si", 0.5, 0.5, 0.3871], ["Si", 0.6667, 0.8333, 0.3871], ["Si", 0.5, 1.0, 0.3871], ["Si", 0.6667, 0.3333, 0.3871], ["Si", 0.8333, 0.6667, 0.3871], ["Si", 0.8333, 0.1667, 0.3871], ["C", 0.1667, 0.6667, 0.373], ["C", 0.3333, 0.0, 0.373], ["C", 0.1667, 0.1667, 0.373], ["C", 0.3333, 0.5, 0.373], ["C", 0.5, 0.8333, 0.373], ["C", 0.5, 0.3333, 0.373], ["C", 0.6667, 0.6667, 0.373], ["C", 0.8333, 0.0, 0.373], ["C", 0.6667, 0.1667, 0.373], ["C", 0.8333, 0.5, 0.373], ["C", 0.0, 0.8333, 0.373], ["C", 0.0, 0.3333, 0.373], ["H", 0.1667, 0.6667, 0.3491], ["H", 0.3333, 0.0, 0.3491], ["H", 0.1667, 0.1667, 0.3491], ["H", 0.3333, 0.5, 0.3491], ["H", 0.5, 0.8333, 0.3491], ["H", 0.5, 0.3333, 0.3491], ["H", 0.6667, 0.6667, 0.3491], ["H", 0.8333, 0.0, 0.3491], ["H", 0.6667, 0.1667, 0.3491], ["H", 0.8333, 0.5, 0.3491], ["H", 0.0, 0.8333, 0.3491], ["H", 0.0, 0.3333, 0.3491], ["Si", 0.0038, 0.502, 0.0008], ["Si", 0.1679, 0.8318, 0.0004], ["Si", 0.0004, 0.0004, 0.0001], ["Si", 0.1663, 0.3335, 0.0002], ["Si", 0.334, 0.6694, 0.0004], ["Si", 0.3348, 0.1679, 0.9986], ["Si", 0.5005, 0.5063, 0.9982], ["Si", 0.6671, 0.8368, 0.0005], ["Si", 0.5031, 0.008, 0.9995], ["Si", 0.6723, 0.3384, 0.0008], ["Si", 0.8345, 0.6692, 0.9983], ["Si", 0.8354, 0.1684, 0.9995], ["C", 0.1683, 0.6671, 0.0148], ["C", 0.3346, 0.002, 0.0135], ["C", 0.1676, 0.1671, 0.0135], ["C", 0.3338, 0.5016, 0.0138], ["C", 0.5016, 0.8386, 0.0136], ["C", 0.5024, 0.3379, 0.0125], ["C", 0.6673, 0.6693, 0.013], ["C", 0.8346, 0.0012, 0.0137], ["C", 0.6698, 0.1701, 0.0143], ["C", 0.8375, 0.5047, 0.0137], ["C", 0.0013, 0.8354, 0.0138], ["C", 0.0011, 0.3343, 0.0143], ["Si", 0.1669, 0.6665, 0.0565], ["Si", 0.3335, 0.0005, 0.0559], ["Si", 0.1668, 0.1663, 0.0559], ["Si", 0.3333, 0.5001, 0.056], ["Si", 0.5002, 0.8345, 0.0561], ["Si", 0.5002, 0.3344, 0.0555], ["Si", 0.6665, 0.6666, 0.0557], ["Si", 0.8334, 1.0, 0.0562], ["Si", 0.6672, 0.1669, 0.0563], ["Si", 0.8343, 0.5012, 0.0561], ["Si", 0.0001, 0.8337, 0.056], ["Si", 0.0001, 0.3333, 0.0563], ["C", 0.1667, 0.5, 0.0702], ["C", 0.3333, 0.8333, 0.0702], ["C", 0.1667, 1.0, 0.0702], ["C", 0.3333, 0.3333, 0.0702], ["C", 0.5, 0.6667, 0.0702], ["C", 0.5, 0.1667, 0.0702], ["C", 0.6667, 0.5, 0.0702], ["C", 0.8333, 0.8333, 0.0702], ["C", 0.6667, 1.0, 0.0702], ["C", 0.8333, 0.3333, 0.0702], ["C", 0.0, 0.6667, 0.0702], ["C", 0.0, 0.1667, 0.0702], ["Si", 0.1667, 0.5, 0.1125], ["Si", 0.3333, 0.8333, 0.1125], ["Si", 0.1667, 1.0, 0.1125], ["Si", 0.3333, 0.3333, 0.1125], ["Si", 0.5, 0.6667, 0.1125], ["Si", 0.5, 0.1667, 0.1125], ["Si", 0.6667, 0.5, 0.1125], ["Si", 0.8333, 0.8333, 0.1125], ["Si", 0.6667, 1.0, 0.1125], ["Si", 0.8333, 0.3333, 0.1125], ["Si", 0.0, 0.6667, 0.1125], ["Si", 0.0, 0.1667, 0.1125], ["C", 0.1667, 0.6667, 0.1266], ["C", 0.3333, 0.0, 0.1266], ["C", 0.1667, 0.1667, 0.1266], ["C", 0.3333, 0.5, 0.1266], ["C", 0.5, 0.8333, 0.1266], ["C", 0.5, 0.3333, 0.1266], ["C", 0.6667, 0.6667, 0.1266], ["C", 0.8333, 0.0, 0.1266], ["C", 0.6667, 0.1667, 0.1266], ["C", 0.8333, 0.5, 0.1266], ["C", 0.0, 0.8333, 0.1266], ["C", 0.0, 0.3333, 0.1266], ["Si", 0.1667, 0.6667, 0.1687], ["Si", 0.3333, 0.0, 0.1687], ["Si", 0.1667, 0.1667, 0.1687], ["Si", 0.3333, 0.5, 0.1687], ["Si", 0.5, 0.8333, 0.1687], ["Si", 0.5, 0.3333, 0.1687], ["Si", 0.6667, 0.6667, 0.1687], ["Si", 0.8333, 0.0, 0.1687], ["Si", 0.6667, 0.1667, 0.1687], ["Si", 0.8333, 0.5, 0.1687], ["Si", 0.0, 0.8333, 0.1687], ["Si", 0.0, 0.3333, 0.1687], ["C", 1.0, 0.5, 0.1826], ["C", 0.1667, 0.8333, 0.1826], ["C", 0.0, 0.0, 0.1826], ["C", 0.1667, 0.3333, 0.1826], ["C", 0.3333, 0.6667, 0.1826], ["C", 0.3333, 0.1667, 0.1826], ["C", 0.5, 0.5, 0.1826], ["C", 0.6667, 0.8333, 0.1826], ["C", 0.5, 1.0, 0.1826], ["C", 0.6667, 0.3333, 0.1826], ["C", 0.8333, 0.6667, 0.1826], ["C", 0.8333, 0.1667, 0.1826], ["Si", 1.0, 0.5, 0.2249], ["Si", 0.1667, 0.8333, 0.2249], ["Si", 0.0, 0.0, 0.2249], ["Si", 0.1667, 0.3333, 0.2249], ["Si", 0.3333, 0.6667, 0.2249], ["Si", 0.3333, 0.1667, 0.2249], ["Si", 0.5, 0.5, 0.2249], ["Si", 0.6667, 0.8333, 0.2249], ["Si", 0.5, 1.0, 0.2249], ["Si", 0.6667, 0.3333, 0.2249], ["Si", 0.8333, 0.6667, 0.2249], ["Si", 0.8333, 0.1667, 0.2249], ["C", 0.1667, 0.6667, 0.239], ["C", 0.3333, 0.0, 0.239], ["C", 0.1667, 0.1667, 0.239], ["C", 0.3333, 0.5, 0.239], ["C", 0.5, 0.8333, 0.239], ["C", 0.5, 0.3333, 0.239], ["C", 0.6667, 0.6667, 0.239], ["C", 0.8333, 0.0, 0.239], ["C", 0.6667, 0.1667, 0.239], ["C", 0.8333, 0.5, 0.239], ["C", 0.0, 0.8333, 0.239], ["C", 0.0, 0.3333, 0.239], ["H", 0.1667, 0.6667, 0.2629], ["H", 0.3333, 0.0, 0.2629], ["H", 0.1667, 0.1667, 0.2629], ["H", 0.3333, 0.5, 0.2629], ["H", 0.5, 0.8333, 0.2629], ["H", 0.5, 0.3333, 0.2629], ["H", 0.6667, 0.6667, 0.2629], ["H", 0.8333, 0.0, 0.2629], ["H", 0.6667, 0.1667, 0.2629], ["H", 0.8333, 0.5, 0.2629], ["H", 0.0, 0.8333, 0.2629], ["H", 0.0, 0.3333, 0.2629], ["O", 0.0203, 0.4971, 0.9635], ["O", 0.1223, 0.6423, 0.7535], ["O", 0.6567, 0.8375, 0.9628], ["N", 0.1855, 0.5181, 0.9095], ["O", 0.1535, 0.8531, 0.8493], ["O", 0.9456, 0.5492, 0.8591], ["O", 0.5118, 0.0382, 0.9627], ["Ta", 0.2485, 0.4328, 0.8738], ["Be", 0.3991, 0.0785, 0.9414], ["O", 0.4822, 0.4775, 0.6489], ["Ta", 0.0743, 0.3156, 0.7332], ["O", 0.8254, 0.7276, 0.8529], ["Ta", 0.6377, 0.3894, 0.7833], ["O", 0.6809, 0.0585, 0.9023], ["O", 0.2552, 0.4616, 0.755], ["N", 0.3886, 0.0881, 0.8609], ["O", 0.2033, 0.266, 0.6996], ["O", 0.0747, 0.1835, 0.7679], ["O", 0.7886, 0.5135, 0.7504], ["O", 0.8455, 0.6735, 0.6503], ["O", 0.6372, 0.7926, 0.8229], ["Ta", 0.6628, 0.003, 0.8256], ["O", 0.5166, 0.0244, 0.8001], ["Ta", 0.3438, 0.9886, 0.8224], ["N", 0.3395, 0.1747, 0.9598], ["O", 0.3016, 0.9403, 0.9173], ["N", 0.6084, 0.2208, 0.7554], ["O", 0.9729, 0.8715, 0.9009], ["Ta", 0.0818, 0.0179, 0.7704], ["O", 0.0093, 0.6603, 0.698], ["Ta", 0.6936, 0.2096, 0.6773], ["N", 0.6089, 0.5654, 0.7838], ["O", 0.7972, 0.4227, 0.8064], ["N", 0.8438, 0.1673, 0.9609], ["N", 0.7667, 0.1998, 0.8418], ["O", 0.0342, 0.5004, 0.6475], ["N", 0.3422, 0.6814, 0.962], ["Ta", 0.0389, 0.3768, 0.9347], ["O", 0.3355, 0.6818, 0.6473], ["Ta", 0.9947, 0.7477, 0.8721], ["Ta", 0.4704, 0.0032, 0.8915], ["N", 0.9938, 0.0172, 0.6515], ["N", 0.8341, 0.1784, 0.6522], ["O", 0.6233, 0.7068, 0.9003], ["N", 0.5303, 0.1793, 0.9142], ["N", 0.4304, 0.8022, 0.9106], ["O", 0.211, 0.0253, 0.7996], ["O", 0.4999, 0.9271, 0.8512], ["Ta", 0.4057, 0.1581, 0.7363], ["O", 0.1634, 0.3278, 0.6473], ["O", 0.503, 0.997, 0.6495], ["Ta", 0.9301, 0.5056, 0.7289], ["O", 0.892, 0.8583, 0.7758], ["O", 0.4329, 0.3326, 0.7555], ["O", 0.8066, 0.99, 0.8558], ["Ta", 0.5169, 0.8666, 0.6767], ["O", 0.4074, 0.5979, 0.8574], ["Be", 0.9833, 0.7312, 0.6677], ["Ta", 0.3337, 0.3346, 0.9412], ["O", 0.4619, 0.4946, 0.7084], ["O", 0.6923, 0.3396, 0.9644], ["O", 0.945, 0.3517, 0.7534], ["O", 0.1015, 0.466, 0.7052], ["Ta", 0.0007, 0.8171, 0.941], ["N", 0.3399, 0.355, 0.8989], ["O", 0.101, 0.4849, 0.8086], ["Ta", 0.3807, 0.3275, 0.6779], ["N", 0.8079, 0.3548, 0.7021], ["N", 0.1626, 0.8187, 0.9625], ["N", 0.4836, 0.5179, 0.9584], ["N", 0.8393, 0.6818, 0.9604], ["O", 0.0502, 0.6923, 0.9113], ["Ta", 0.0068, 0.1729, 0.6706], ["O", 0.5858, 0.4817, 0.8584], ["O", 0.9407, 0.1436, 0.7123], ["N", 0.4855, 0.2594, 0.8126], ["Ta", 0.9337, 0.406, 0.8343], ["N", 0.1468, 0.7942, 0.6524], ["Ta", 0.4294, 0.2871, 0.8507], ["O", 0.9914, 0.9952, 0.9619], ["Ta", 0.8656, 0.1563, 0.8785], ["O", 0.6381, 0.8293, 0.6509], ["O", 0.4397, 0.6915, 0.7761], ["Ta", 0.6842, 0.7697, 0.7798], ["O", 0.3261, 0.183, 0.6476], ["Ta", 0.2361, 0.6332, 0.7828], ["Ta", 0.514, 0.709, 0.937], ["O", 0.8597, 0.3292, 0.9114], ["O", 0.2698, 0.3071, 0.8419], ["Ta", 0.4594, 0.5338, 0.7483], ["O", 0.3961, 0.9659, 0.7445], ["N", 0.0353, 0.3307, 0.8614], ["O", 0.6534, 0.3131, 0.6475], ["O", 0.349, 0.7506, 0.6991], ["Be", 0.9383, 0.0967, 0.9463], ["Ta", 0.6247, 0.6731, 0.8596], ["Ta", 0.5912, 0.0388, 0.7514], ["O", 0.1872, 0.0316, 0.737], ["Ta", 0.695, 0.2073, 0.937], ["O", 0.9842, 0.1694, 0.9142], ["Ta", 0.1672, 0.6473, 0.6743], ["Ta", 0.2432, 0.73, 0.9303], ["N", 0.1628, 0.3247, 0.961], ["O", 0.7073, 0.9857, 0.781], ["N", 0.47, 0.2258, 0.6985], ["O", 0.6233, 0.7378, 0.7398], ["O", 0.2712, 0.7902, 0.8063], ["N", 0.6199, 0.0206, 0.7062]]}, "definitions": "The barrier for holes is the channel's valence edge less the insulator's, and that for electrons is the insulator's conduction edge less the channel's. By our own rule, the glass's valence edge passes over one filled level for every 20 anions, which in oxides usually puts it 0.2 to 0.7 eV under the highest, and with nitrogen can put it further. Its conduction edge passes over up to as many empty levels that are spread over fewer than ten atoms.", "run_times": ["r²SCAN and HSE06 on the channel's crystal (8 atoms): 8 s on 16 vCPUs (Intel Xeon).", "melt, quench and vibrations of the glass with PET-MAD, 6 runs (101 atoms): 1,481 to 1,685 s each on 4 vCPUs (AMD EPYC).", "r²SCAN relaxation of the glass in the DFT code, 6 runs (101 atoms): 166 to 903 s each on 16 vCPUs (Intel Xeon).", "levels of the glass in the DFT code, once with HSE06 and twice with dielectric-dependent PBE0, 6 runs (101 atoms): 319 to 426 s each on 16 vCPUs (Intel Xeon).", "melt and quench of the insulator on the channel with PET-MAD, 10 runs (276 atoms): 1,083 to 1,763 s each on 16 vCPUs (AMD EPYC).", "r²SCAN relaxation of the stack in the DFT code, 10 runs (372 atoms): 235 to 681 s each on 16 vCPUs (Intel Xeon)."]}